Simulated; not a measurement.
{"formula": "Th3P4", "space_group": "I-43d", "property": "Pockels effect", "method": {"name": "r²SCAN perturbation theory for χ⁽²⁾, the Raman tensors, the Born charges and the vibrations at Γ, in a clamped cell at 0 K and at low optical frequency", "program": "The DFT code, with our own scripts for combining those by Veithen, Gonze and Ghosez's formula", "known_error": "The error of these figures isn't known, since our tests against measurement counted no such run."}, "notes": ["A direction in square brackets is a lattice vector's.", "The values leave out spin–orbit coupling.", "The remaining notes are on the crystal's structure and ground state.", "With spin–orbit coupling a gap in r²SCAN is usually too narrow, so it needn't be nearer the real one than the gap without."], "caution": "Some of these results are doubtful; see the notes after them.", "structure": {"cell": {"a": 8.674}, "sites": [["Th", "12a", 0.375, 0, 0.25], ["P", "16c", 0.078, 0.078, 0.078]], "relaxed_in": "r²SCAN", "starting_structure": "a measured one from the Crystallography Open Database"}, "values": {"largest_r_pm_per_V": null, "largest_n3r_pm_per_V": null, "largest_n3r_over_the_permittivity_along_the_field_pm_per_V": null}, "ground_state": {"method": "r²SCAN", "program": "dft", "energy_above_hull_meV_per_atom": 0, "magnetic_order": "none"}, "notes_on_the_results": {"notes": ["This run failed a check, so its figures are only in these notes, as calculated, and aren't given as values. In r²SCAN the least direct gap is only 0.62 eV, under our limit of 0.7 eV, below which a response of third order depends strongly on the gap, and may not be converged.", "The electrons' response keeps r²SCAN's own gap, which is about 0.6 eV on its k-mesh, though a mesh can miss the band edges. The cell is clamped, as above its acoustic resonances, so the part that a piezoelectric strain adds is left out.", "r in pm/V, with its electrons' and its ions' parts in brackets, and x, y and z along a, b and c: r₄₁ = +0.82 (+0.59, +0.23), and symmetry gives the rest.", "The largest coefficient for any polarisation of the light and direction of the field is 0.94 pm/V, for light polarised along [111] and a field along [111]. The clamped permittivity along that field is 34.4.", "Of that coefficient, taken as positive, the electrons give +0.68 pm/V and the ions +0.26. The ions' largest parts come from the vibrations at 220 cm⁻¹ (+0.68 pm/V, with its kinetic energy 93% on P), 211 cm⁻¹ (−0.29 pm/V, with 90% on P) and 239 cm⁻¹ (−0.19 pm/V, with 99% on P).", "The electrons' refractive index n at low frequency is 4.329. A field E changes the refractive index n by −n³rE/2.", "The product n³r reaches 76.7 pm/V, for about the same light and field as r.", "The ratio of n³r to the clamped permittivity along the field reaches 2.23 pm/V, for about the same light and field as r.", "The remaining notes are on the crystal's structure and ground state.", "At its size, the gap in r²SCAN is typically 20 to 40% too narrow, by our tests, and can be under half the real one."]}, "run_times": {"this_property": ["r²SCAN DFPT Raman tensors and χ⁽²⁾ with their ground state (14 atoms, 3×3×3 k-mesh, 6×6×6 k-mesh for the density and further k-points of its own for the field's response): 9.9 min on 16 vCPUs (Intel Xeon).", "r²SCAN DFPT Γ-point phonons, permittivity and Born charges with their ground state (14 atoms, 5×5×5 k-mesh, further k-points of its own for the field's response): 54 s on 16 vCPUs (AMD EPYC).", "Together these used 2.9 vCPU-hours."]}}